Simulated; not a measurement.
{"formula": "La8IrGe2", "space_group": "C2/m", "property": "plasma frequency and Fermi velocity", "method": {"name": "r²SCAN", "program": "The DFT code and BoltzTraP2 26.3.1", "known_error": "In our tests on 28 metals, its plasma frequencies missed the measured ones by 13% in the median and were mostly too high, most of all in the magnets Fe and FeSn, at 1.7 and 2.6 times the measured."}, "notes": ["BoltzTraP2 interpolated the bands from 457 irreducible k-points. The sums over the Fermi surface are at 300 K, without spin–orbit coupling. The plasma frequency is Drude's, unscreened. All electrons are taken to have one mean free path λ, which isn't calculated. Correlations that make electrons heavier are left out.", "These are the figures of the magnetic order that is given, and can change much with that order."], "caution": "The crystal's structure or ground state is in some doubt; see the notes after the results.", "values": {"plasma_frequency_eV": 1.46, "rms_fermi_velocity_1e5_m_per_s": 1.84, "resistivity_times_mean_free_path_1e-16_ohm_m2": 46.6, "lowest_plasma_frequency_eV": 1.05, "highest_plasma_frequency_eV": 1.83, "resistivity_times_mean_free_path_along_best_axis_1e-16_ohm_m2": 31.9, "resistivity_times_mean_free_path_along_worst_axis_1e-16_ohm_m2": 83.3}, "structure": {"cell": {"a": 18.943, "b": 4.369, "c": 8.804, "beta": 96.18}, "sites": [["La", "4i", 0.0963, 0, 0.5334], ["La", "4i", 0.1578, 0, -0.0014], ["La", "4i", 0.2839, 0, 0.6463], ["La", "4i", 0.5026, 0, 0.208], ["Ir", "2a", 0, 0, 0], ["Ge", "4i", 0.3211, 0, 0.2581]], "relaxed_in": "r²SCAN", "starting_structure": "a calculated one from the Alexandria database"}, "ground_state": {"method": "r²SCAN", "program": "dft", "energy_above_hull_meV_per_atom": 83, "magnetic_order": "antiferromagnetic", "kind_of_order_is_decided_in_this_method": false}, "notes_on_the_results": {"notes": ["The plasma frequency is 1.83 eV along b, 1.41 at 3° from the normal to the ab plane and 1.05 at 3° from a, with a root mean square of 1.46. On their own k-mesh, these sums have 0.79 states per eV and atom at the Fermi level.", "The resistivity times λ is 31.9 × 10⁻¹⁶ Ω m² along b, 47.4 normal to the ab plane and 83.3 along a, with a harmonic mean of 46.6.", "The remaining notes are on the crystal's structure and ground state.", "The magnetic order is undecided, since the lowest states are too close to rank with confidence. DFT often gives a metal weak moments that the real one lacks, so this one's may not be real."]}, "run_times": {"this_property": ["r²SCAN single point with band energies, 5 runs (11 atoms, 270 k-points, spin-polarised): from 3.5 min (bands at 69 k-points) to 5.5 min (bands at 320 k-points) on 16 vCPUs (Intel Xeon), summing to 24 min.", "BoltzTraP2, band interpolation and Boltzmann transport, 3 runs (11 atoms, 16 bands): from 3 s (69 irreducible k-points) to 4 s (457 irreducible k-points) on 4 vCPUs (Intel Xeon), summing to 11 s.", "Together these used 6.4 vCPU-hours."]}}